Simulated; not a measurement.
{"formula": "HgCl", "space_group": "I4/mmm", "property": "the optical frequencies, with the atoms that move in each", "method": {"name": "lattice dynamics at Γ, starting from the crystal as relaxed in rev-vdW-DF2", "program": "VASP 6.6.1", "run_in": "rev-vdW-DF2", "as_run": ["VASP calculated the vibrations at Γ from displacements in rev-vdW-DF2, for the relaxed crystal."], "in_general": "The harmonic frequencies at the zone centre of the primitive cell are calculated in the ground state's own method and magnetic order, for a metal or an insulator. They leave out the longitudinal shift, anharmonicity and the rest of the zone, so they can't show that a crystal is stable. Against 15 or more crystals' measurements, r²SCAN's and HSE06's highest frequency was typically 2 or 3% off, more if soft. Our DFT code gives the force constants, or VASP the forces on displaced atoms, from which our own scripts take them. The scripts impose the crystal's symmetry and the acoustic sum rule, and find the modes."}, "notes": ["VASP calculated the vibrations at Γ from displacements in rev-vdW-DF2, for the relaxed crystal."], "values": {"lowest_optical_vibration_at_Γ_in_cm⁻¹": 40, "highest_vibration_at_Γ_without_the_longitudinal_shift_in_cm⁻¹": 258}, "structure": {"cell": {"a": 4.496, "c": 11.026}, "sites": [["Hg", "4e", 0, 0, 0.1171], ["Cl", "4e", 0, 0, 0.3403]], "relaxed_in": "rev-vdW-DF2", "starting_structure": "a measured one from the Crystallography Open Database"}, "notes_on_the_results": {"notes": ["Optical vibrations at Γ in cm⁻¹, each with the element that has the largest share of its kinetic energy: 40 (×2, 99% Hg), 70 (×2, 85% Cl), 130 (×2, 99% Cl), 152 (70% Hg), 218 (85% Cl), 258 (70% Cl). In a polar crystal these are the transverse frequencies.", "Each element's frequency in cm⁻¹, if one of its atoms moved in every primitive cell, all in step, with the other atoms held, as a root mean square over sites and directions: Hg 90 and Cl 151. The root mean square of all the frequencies at Γ, with the three acoustic ones as zero, is 124 cm⁻¹."]}, "run_times": {"this_calculation": ["VASP, rev-vdW-DF2 forces in one displaced cell for Γ phonons, 6 runs (4 atoms, 147 k-points): 36 to 54 s each on 16 vCPUs, summing to 4.4 min."]}}